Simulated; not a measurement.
{"formula": "NdCo2B2", "space_group": "I4/mmm", "property": "relaxed structure and formation energy", "method": {"name": "r²SCAN", "program": "our DFT code", "known_error": "On compounds of trivalent lanthanides with 4f in the core in our tests, it missed measured volumes by 1.5% and five formation enthalpies by 0.1 eV per atom on average. Its competing phases and elements may have used one too. Put on one zero, their energies agreed within 0.13 meV per atom in nine of ten, but about one magnetic run in fifty ended in another state."}, "notes": ["A learned potential took the relaxation's first steps, and DFT finished it. No distortion of lower symmetry was looked for, except any that an order of spins or orbitals brings, so the crystal may be unstable against one.", "The hull is built from a list of measured and predicted phases of these elements, in the same method. Most of those were relaxed by a learned potential and then loosely by DFT, which in a few left the potential's cell as it was.", "The states at the Fermi level are averaged over about 0.1 eV.", "The formation energy is relative to double hcp Nd, ferromagnetic fcc Co (lower in r²SCAN than its usual form) and α-rhombohedral B.", "Nd is calculated as trivalent, with its 4f electrons held in the core, so their moment and levels are left out. Its PAW file is pslibrary's, regenerated with an added f projector that was set by agreement with VASP.", "Holding 4f in the core leaves false steps in formation energy from one lanthanide to the next. The energy above the hull mostly cancels these steps. r²SCAN puts the magnetic metals Cr, Fe and Co too low in energy beside many of their compounds, so one that has been made can seem unstable, most of all where that element is among its competing phases. In our tests, the formation energies of CoSb, Co₂P, Zr₂Co, HfCo₂, FeGe, FeSi and Cr₃Si lay about 0.1 to 0.2 eV per atom above measured ones, but those of Pt's alloys with Cr or Fe (CrPt₃, FePt, FePt₃ and Fe₃Pt) lay about as far below. A frozen 4f shell overstates the lanthanides' contraction. In our r²SCAN tests against measured cells, insulators' volumes were typically 2% too large with Pr or Nd and 1 to 2% too small with Dy to Tm, against 0.5% too large with Y, La or Lu."], "values": {"formation_energy_eV_per_atom": -0.46, "energy_above_hull_meV_per_atom": 0, "band_gap_eV": 0.0, "states_at_fermi_level_per_eV_per_atom": 0.36, "unenhanced_sommerfeld_coefficient_mJ_per_K2_per_mol_of_atoms": 0.85, "density_g_per_cm3": 7.45, "volume_Å3_per_atom": 12.64, "magnetic_order_without_4f_moments": "none", "dimensions_of_bonding": 3, "is_polar": false, "nearest_neighbours_Å": {"Co–B": 1.97, "Nd–B": 3.01}, "neighbours": {"Nd": "10 B (8 at 3.01 and 2 at 3.34 Å), 8 Co at 3.06 Å and 4 Nd at 3.56 Å", "Co": "4 B at 1.97 Å, 4 Co at 2.52 Å and 4 Nd at 3.06 Å", "B": "4 Co at 1.97 Å and 4 Nd at 3.01 Å"}, "lowest_mixture_of_other_formulas": [{"formula": "Nd2Co5B4", "space_group": "Fmmm", "share_of_atoms": 0.8, "formation_energy_eV_per_atom": -0.375, "structure_is_from": "Alexandria"}, {"formula": "NdCoB", "space_group": "P4/nmm", "share_of_atoms": 0.109, "formation_energy_eV_per_atom": -0.386, "structure_is_from": "Alexandria"}, {"formula": "NdB4", "space_group": "P4/mbm", "share_of_atoms": 0.091, "formation_energy_eV_per_atom": -0.63, "structure_is_from": "the Materials Project"}], "energy_above_that_mixture_meV_per_atom": -60}, "measured": ["The measured magnetic order of its Nd atoms is ferromagnetic, by magnetic measurements (Felner, Solid State Communications, 1984). The calculation holds the 4f electrons of Nd in the core, and so leaves out their moments.", "A real order can be non-collinear, or repeat over a longer distance than any of the few arrangements that are calculated.", "Measured on NdCo2B2 (P-1): volume 12.69 Å³/atom (300 K, diffraction)."], "structure": {"cell": {"a": 3.564, "c": 9.954}, "sites": [["Nd", "2a", 0, 0, 0], ["Co", "4d", 0, 0.5, 0.25], ["B", "4e", 0, 0, 0.3352]], "relaxed_in": "r²SCAN", "before_relaxation": {"source": "a calculated one from the Materials Project", "space_group": "I4/mmm", "cell": {"a": 3.567, "c": 9.932}, "sites": [["Nd", "2a", 0, 0, 0], ["Co", "4d", 0, 0.5, 0.25], ["B", "4e", 0, 0, 0.3356]]}}, "notes_on_the_results": {"notes": ["Learned potentials relaxed some other structures of this formula and put them higher, and DFT didn't calculate them, so one may still be lower. The nearest are in space groups Fddd and P-1, and are estimated to lie about 45 and 45 meV per atom higher.", "The relaxed crystal is itself among the listed phases, one from the Materials Project, and the Materials Project or the COD lists a sample in its space group.", "No lower state came from starting with parallel or opposed spins."]}, "run_times": {"relaxation_and_ground_state": ["The learned potential PET-OMat, first guess at the structure, which DFT may not use (5 atoms): 8 s on 4 vCPUs (AMD EPYC).", "Our DFT code, r²SCAN single point, 10 runs: from 6 s (5 atoms, 147 k-points, spin-polarised) to 16 s (10 atoms, 256 k-points, spin-polarised, light settings) on 4 vCPUs (AMD EPYC), summing to 1.7 min.", "Our DFT code, r²SCAN relaxation (5 atoms, 576 k-points, 6 steps): 10 s on 4 vCPUs (AMD EPYC).", "Our DFT code, r²SCAN single point with band energies (5 atoms, 800 k-points, bands at 278 k-points): 12 s on 4 vCPUs (AMD EPYC).", "Together these used 8.9 vCPU-minutes."]}}